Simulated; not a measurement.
{"formula": "Sr2Cr2OSe2F2", "space_group": "I4/mmm", "property": "infrared spectrum", "method": {"name": "r²SCAN+U (U = 1 eV on Cr), from the harmonic vibrations at Γ and the Born charges, with those charges from Berry phases, and with the electronic permittivity in HSE06", "program": "dft", "known_error": "In our tests of r²SCAN on 200 measured infrared and Raman lines of 41 crystals, half of the frequencies were within 1.6% and nine in ten within 7%, soft ones worst, but no intensity was compared with a measurement; none of those tests was on a magnet or was in r²SCAN+U."}, "notes": ["By symmetry, the optical modes are 2A1g + B1g + 3Eg, seen in Raman spectra alone; 4A2u + 5Eu, seen in infrared spectra alone; and B2u, seen in neither.", "Only a few kinds of bond are examined in naming a mode's motion, so it may also stretch others.", "The lines are at their harmonic, transverse frequencies. Stability away from Γ wasn't calculated. Intensities are areas, averaged over directions and for a mole of the formula as it's written. A relative one has the largest as 100, and is null where symmetry forbids the line. Brackets give the direction of the field that is absorbed. Only the main shares of the kinetic energy are given.", "The remaining notes are on the crystal's structure and ground state.", "r²SCAN can choose the wrong magnetic order, or give one to a crystal that really has none.", "r²SCAN puts the magnetic metals Cr, Fe and Co too low in energy beside many of their compounds, so this crystal's energy above the hull may be too high."], "caution": "The crystal's structure or ground state is in some doubt; see the notes after the results.", "structure": {"cell": {"a": 4.075, "c": 18.973}, "sites": [["Sr", "4e", 0, 0, 0.1755], ["Cr", "4c", 0, 0.5, 0], ["O", "2a", 0, 0, 0], ["Se", "4e", 0, 0, 0.4026], ["F", "4d", 0, 0.5, 0.25]], "relaxed_in": "r²SCAN", "starting_structure": "a guess, made by putting other elements into a known structure and scaling its cell"}, "values": {"infrared_active_lines": 9, "strongest_line_cm-1": 467, "its_intensity_km_per_mol": 1493, "total_intensity_km_per_mol": 3529, "highest_polar_longitudinal_frequency_cm-1": 523, "lines": [{"frequency_cm-1": 48, "symmetry": "Eg", "relative_intensity": null, "raman_active": true, "kinetic_energy": "Se 91%"}, {"frequency_cm-1": 67, "symmetry": "A2u (∥ c)", "relative_intensity": 7, "raman_active": false, "kinetic_energy": "Sr 49%, O 21%"}, {"frequency_cm-1": 72, "symmetry": "B2u", "relative_intensity": null, "raman_active": false, "kinetic_energy": "Cr 100%"}, {"frequency_cm-1": 84, "symmetry": "Eu (⊥ c)", "relative_intensity": 1, "raman_active": false, "kinetic_energy": "Sr 43%, Cr 36%"}, {"frequency_cm-1": 123, "symmetry": "Eg", "relative_intensity": null, "raman_active": true, "kinetic_energy": "Sr 89%"}, {"frequency_cm-1": 147, "symmetry": "Eu (⊥ c)", "relative_intensity": 27, "raman_active": false, "kinetic_energy": "Se 60%, Cr 33%"}, {"frequency_cm-1": 149, "symmetry": "A2u (∥ c)", "relative_intensity": 16, "raman_active": false, "kinetic_energy": "Se 48%, Cr 30%"}, {"frequency_cm-1": 151, "symmetry": "A1g", "relative_intensity": null, "raman_active": true, "kinetic_energy": "Se 51%, Sr 49%"}, {"frequency_cm-1": 188, "symmetry": "A1g", "relative_intensity": null, "raman_active": true, "kinetic_energy": "Sr 51%, Se 49%"}, {"frequency_cm-1": 212, "symmetry": "Eu (⊥ c)", "relative_intensity": 8, "raman_active": false, "kinetic_energy": "Cr 92%"}, {"frequency_cm-1": 227, "symmetry": "A2u (∥ c)", "relative_intensity": 19, "raman_active": false, "kinetic_energy": "O 52%, Cr 24%, F 23%"}, {"frequency_cm-1": 230, "symmetry": "Eu (⊥ c)", "relative_intensity": 38, "raman_active": false, "kinetic_energy": "F 82%, Sr 18%"}, {"frequency_cm-1": 233, "symmetry": "B1g", "relative_intensity": null, "raman_active": true, "kinetic_energy": "F 100%"}, {"frequency_cm-1": 297, "symmetry": "Eg", "relative_intensity": null, "raman_active": true, "kinetic_energy": "F 98%"}, {"frequency_cm-1": 316, "symmetry": "A2u (∥ c)", "relative_intensity": 21, "raman_active": false, "kinetic_energy": "F 63%"}, {"frequency_cm-1": 467, "symmetry": "Eu (⊥ c)", "relative_intensity": 100, "raman_active": false, "kinetic_energy": "O 82%, Cr 18%", "motion": "stretches Cr–O"}]}, "ground_state": {"method": "r²SCAN", "program": "dft", "energy_above_hull_meV_per_atom": 56, "magnetic_order": "antiferromagnetic"}, "notes_on_the_results": {"notes": ["In r²SCAN the gap is under 0.3 eV, so the crystal was relaxed again in r²SCAN+U, with a U of 1 eV on Cr. These results are for that crystal, and the structure that is given is the one from which it began. The new cell is 0.9% larger, and its gap on the k-mesh is 0.58 eV. In our tests HSE06's electronic permittivity was 5% below the measured one in MnO, and 7 to 25% below PBEsol+U's in four oxides.", "The Born charges, as means over directions and each element's atoms, are 2.78 for Sr, 2.05 for Cr, −2.36 for O, −1.99 for Se and −1.66 for F. A line's dipole needn't follow from the mean Born charges, since their principal values run from 1.12 to 2.70 for Cr, from −3.19 to −0.70 for O and from −2.31 to −1.33 for F.", "The remaining notes are on the crystal's structure and ground state.", "Without a U, the gap in r²SCAN of a compound with moments on an open d shell can be several times too narrow."]}, "run_times": {"this_property": ["r²SCAN+U single point, 5 runs (9 atoms, spin-polarised): from 13 s (64 k-points) to 54 s (243 k-points) on 4 vCPUs (Intel Xeon), summing to 2.3 min.", "r²SCAN+U single point (9 atoms, 392 k-points, spin-polarised): 25 s on 16 vCPUs (Intel Xeon).", "r²SCAN+U search for the lowest filling of the orbitals, 2 runs (9 atoms, 25 k-points, spin-polarised, light settings): 16 to 30 s each on 4 vCPUs (Intel Xeon).", "r²SCAN+U relaxation (9 atoms, 147 k-points, spin-polarised, 6 steps): 22 s on 16 vCPUs (Intel Xeon).", "r²SCAN+U single point with band energies (9 atoms, 243 k-points, bands at 148 k-points, spin-polarised): 18 s on 16 vCPUs (Intel Xeon).", "r²SCAN+U single point with band energies (9 atoms, 243 k-points, bands at 8 k-points, spin-polarised): 55 s on 4 vCPUs (Intel Xeon).", "r²SCAN+U finite-difference Γ-point phonons with their ground state (9 atoms, 243 k-points, spin-polarised): 3.4 min on 16 vCPUs (Intel Xeon).", "r²SCAN+U single point with Berry-phase polarisation, 13 runs (9 atoms, 9×9×9 k-mesh, spin-polarised): 24 s to 2.2 min each on 16 vCPUs (Intel Xeon), summing to 13 min.", "HSE06 single point (9 atoms, 64 k-points, spin-polarised): 2.5 min on 16 vCPUs (Intel Xeon).", "HSE06 DFPT permittivity and Born charges with their ground state (9 atoms, 64 k-points, spin-polarised): 22 min on 32 vCPUs (Intel Xeon).", "Together these used 17 vCPU-hours."]}}